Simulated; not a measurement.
{"formula": "PbAlO(BO3)", "space_group": "Pnma", "property": "relaxed structure and ground state", "method": {"name": "BLYP", "program": "dft", "in_general": "The crystal is relaxed with density functional theory in a plane-wave PAW code, using BLYP, a GGA functional, with spin. DFT starts from a learned potential's guess (PET-MAD or PET-OMat) where that lies near the starting structure, and from the starting structure too where the guess goes far. A few collinear magnetic orders are tried wherever a moment survives, and the relaxation keeps the starting symmetry unless such an order lowers it. All this is at 0 K, for perfectly ordered crystals, without zero-point energy, spin–orbit coupling, a Hubbard U or long-range dispersion forces.", "caveats": ["Spin–orbit coupling, which is left out, may narrow this gap. In our tests on 186 insulators with lead, pooled over methods from PBE and r²SCAN to hybrids and G₀W₀, it took 0.3 eV off the gap in the median, and up to 1.4."]}, "structure": {"cell": {"a": 7.317, "b": 5.884, "c": 8.166}, "sites": [["Pb", "4c", 0.084, 0.25, 0.3601], ["Al", "4a", 0, 0, 0], ["B", "4c", 0.2708, 0.25, 0.7554], ["O", "4c", 0.1634, 0.25, 0.8954], ["O", "4c", 0.4103, 0.25, 0.3899], ["O", "8d", 0.1724, 0.5472, 0.1829]], "relaxed_in": "BLYP", "starting_structure": "a measured one from the Crystallography Open Database", "before_relaxation": {"space_group": "Pnma", "cell": {"a": 6.921, "b": 5.713, "c": 8.021}, "sites": [["Pb", "4c", 0.0623, 0.25, 0.3619], ["Al", "4a", 0, 0, 0], ["B", "4c", 0.2701, 0.25, 0.7585], ["O", "4c", 0.1669, 0.25, 0.9039], ["O", "4c", 0.4002, 0.25, 0.3885], ["O", "8d", 0.1722, 0.5436, 0.1844]]}}, "values": {"volume_Å3_per_atom": 12.56, "density_g_per_cm3": 5.84, "formation_energy_eV_per_atom": -2.442, "band_gap_eV": 3.26, "least_direct_gap_eV": 3.42, "magnetic_order": "none"}, "measured": ["Measured at an unlisted temperature: a = 6.921 Å, b = 5.713 Å and c = 8.021 Å (Park et al., Solid State Sciences 5, 565, 2003; COD 1533961). The relaxed volume is 10.8% larger. In the measured cell, the relaxed fractional coordinates put every atom within 0.16 Å of its measured place."], "notes_on_the_results": {"notes": ["Relaxed PbAlO(BO₃): space group Pnma, 28 atoms in the primitive cell, 12.56 Å³ per atom, 5.84 g/cm³", "Neighbours: Pb has 4 O (2 at 2.36 and 2 at 2.40 Å) [PbO₄, all to one side, with angles of 68, 78, 96 and 128°]. Al has 6 O (2 at 1.84, 2 at 1.97 and 2 at 2.08 Å) [AlO₆ octahedron, uneven bonds, angles 81 to 99°]. B has 3 O (1 at 1.39 and 2 at 1.40 Å). O1 has 1 B at 1.39 Å and 2 Al at 2.08 Å. O2 has 2 Al at 1.84 Å (106° apart) and 2 Pb at 2.40 Å. O3 has 1 B at 1.40 Å, 1 Al at 1.97 Å (B–O–Al 129°) and 1 Pb at 2.36 Å. The shortest Al–Al distance is 2.94 Å, Pb–Al 3.34 Å and Pb–Pb 3.92 Å.", "Formation energy: −2.442 eV per atom, from fcc Pb (space group Fm-3m), fcc Al (space group Fm-3m), α-rhombohedral B (space group R-3m) and O₂ molecules.", "Magnetism: no moments survive from a start with parallel spins.", "Band gap (BLYP): 3.26 eV, indirect, from Γ to a point near k = (0, 0.26, 0.27). The least direct gap is 3.42 eV, at a point near k = (0, 0.15, 0). Spin–orbit coupling, which is left out, may narrow this gap. In our tests on 186 insulators with lead, pooled over methods from PBE and r²SCAN to hybrids and G₀W₀, it took 0.3 eV off the gap in the median, and up to 1.4. Here k is in the reciprocal axes of the conventional cell."]}, "run_times": {"this_calculation": ["BLYP single point, 2 runs (28 atoms): 17 s (120 k-points) and 19 s (36 k-points, spin-polarised) on 4 vCPUs (AMD EPYC).", "BLYP relaxation (28 atoms, 36 k-points, 8 steps): 33 s on 4 vCPUs (AMD EPYC).", "BLYP single point with band energies (28 atoms, 36 k-points, bands at 56 k-points): 9 s on 16 vCPUs (AMD EPYC).", "BLYP single point with band energies, 2 runs (28 atoms, 36 k-points): 10 s (bands at 21 k-points) and 13 s (bands at 10 k-points) on 4 vCPUs (AMD EPYC).", "Together these used 8.5 vCPU-minutes."]}}